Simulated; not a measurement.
{"formula": "K2TlBiF6", "space_group": "R3", "property": "Bader charges", "method": {"name": "r²SCAN, with Bader's analysis of the density", "program": "our DFT code", "known_error": "In our tests on over 100 crystals, our DFT code's and VASP's mean charges of an element differed by 0.01 e in the median, and by about 0.3 e at most, in perchlorates, where our DFT code's match a calculation with all the electrons."}, "notes": ["A Bader charge is not an oxidation state: in a salt it's usually smaller, and in an alloy it also counts how the atoms share the space.", "Our own script averages the atoms' charges, and gives any maximum of the density on a bond between two like atoms of a non-metal or metalloid to those atoms.", "The values leave out spin–orbit coupling.", "The remaining notes are on the crystal's structure and ground state.", "Without spin–orbit coupling, the gap in r²SCAN of a compound of Pb, Bi or Po can be far wider than the real one, as it is in PbTe and Bi₂Te₃.", "With spin–orbit coupling a gap in r²SCAN is usually too narrow, so it needn't be nearer the real one than the gap without."], "structure": {"cell": {"a": 6.666, "c": 15.768}, "sites": [["K", "3a", 0, 0, 0], ["K", "3a", 0, 0, 0.4927], ["Tl", "3a", 0, 0, 0.2284], ["Bi", "3a", 0, 0, 0.7245], ["F", "9b", -0.0161, 0.3683, 0.4462], ["F", "9b", 0.0911, 0.6706, 0.2982]], "relaxed_in": "r²SCAN", "starting_structure": "a calculated one from the Alexandria database"}, "values": {"mean_charges_e": {"K": 0.9, "Tl": 0.87, "Bi": 2.19, "F": -0.81}, "mean_basin_volumes_Å3": {"K": 20.7, "Tl": 31.9, "Bi": 19.9, "F": 18.0}}, "ground_state": {"method": "r²SCAN", "program": "our DFT code", "energy_above_hull_meV_per_atom": 40, "magnetic_order": "none"}, "run_times": {"this_property": ["Our DFT code, r²SCAN single point with Bader charges (10 atoms, 6×6×6 k-mesh): 13 s on 4 vCPUs (AMD EPYC)."]}}